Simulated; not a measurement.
{"formula": "Co2Sc3B2N3", "space_group": "I4/mmm", "property": "magnetic moments under pressure", "method": {"name": "r²SCAN, from cells of slightly less and more volume with the shape and atoms relaxed, at 0 K", "program": "dft", "known_error": "In our tests of r²SCAN on three strongly magnetic metals, the net moment's fall with pressure was within 12% of the measured one in two of them, but three times too small in YFe₂, and in 29 crystals whose d ln m/d ln V was 1 or more, another meta-GGA found no magnetic order in half, and typically differed by a factor of two in the rest."}, "caution": "Some of these results are doubtful; see the notes after them.", "values": {"log_moment_slope_with_log_volume": null, "hydrostatic_bulk_modulus_GPa": 225}, "structure": {"cell": {"a": 3.272, "c": 19.143}, "sites": [["Co", "4d", 0, 0.5, 0.25], ["Sc", "2a", 0, 0, 0], ["Sc", "4e", 0, 0, 0.3828], ["B", "4e", 0, 0, 0.1888], ["N", "2b", 0, 0, 0.5], ["N", "4e", 0, 0, 0.1115]], "relaxed_in": "r²SCAN", "starting_structure": "a calculated one from the Alexandria database"}, "ground_state": {"method": "r²SCAN", "program": "dft", "energy_above_hull_meV_per_atom": 64, "magnetic_order": "ferromagnetic", "kind_of_order_is_decided_in_this_method": false}, "notes_on_the_results": {"notes": ["With 2% less and more volume (steps of 0.02 in ln V), and the shape and atoms relaxed, in the same magnetic order, the pressure changes by +4.68 and −4.30 GPa, which is a bulk modulus of 225 GPa. Each 1% of volume changes a by 0.37% and c by 0.26%.", "The moments are too weak for a slope, at 0.044 μB per atom. From the squeezed cell to the stretched one, the integral of the spin density's size is 0.043, 0.044 and 0.045 μB per atom.", "Its elastic constants didn't settle whether the structure is mechanically stable, and these results are for it with its symmetry kept.", "The remaining notes are on the crystal's structure and ground state.", "The magnetic order is undecided, since the lowest states are too close to rank with confidence. DFT often gives a metal weak moments that the real one lacks, so this one's may not be real."]}, "run_times": {"this_property": ["r²SCAN relaxation in a fixed cell, 5 runs (10 atoms, 1,125 k-points, spin-polarised): from 17 s (5 steps) to 30 s (3 steps) on 16 vCPUs (Intel Xeon), summing to 1.8 min."]}}